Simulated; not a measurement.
{"reaction": "Nb(NEtMe)5 + H2O → Nb(NEtMe)4(OH) + HNEtMe", "what": "Exchange of NEtMe in pentakis(ethylmethylamido)niobium with H2O, in the gas", "ligands": {"NEtMe": "ethylmethylamido", "OH": "hydroxo"}, "about": "Each species is calculated as one uncharged molecule in vacuum, in its lowest form found, whatever its form in a real solid, liquid or vapour. Molecules are chosen to fill series, and some have never been made.", "series": ["Exchange of X in NbX5 with H2O, in the gas"], "method": {"program": "The DFT code, in Gaussian basis sets, with all electrons and scalar relativity (X2C).", "structures": "Shapes, conformers and spins were searched with the learned potential OrbMol-v2. The lowest few of each spin were then relaxed in PBE0-D3(BJ), which also gave the harmonic vibrations. That used x2c-TZVPPall on C and H, and the energies' basis on other atoms.", "energies": "Single points on those structures, each with a search for lower electronic states, in x2c-TZVPPall (quadruple zeta from K on) with added diffuse functions, and with no counterpoise correction. Open shells are unrestricted, and so is a singlet where that lowers it. Each species has the spin that is lowest in ωB97M-V, which is the main method. ωB97M(2) is a double hybrid.", "thermal_terms": "An ideal gas at 1 bar, of rigid rotors with PBE0-D3(BJ)'s unscaled harmonic vibrations. The entropy of modes under about 100 cm⁻¹ is damped by Grimme's formula. Only one conformer counts, so entropies and free energies of floppy molecules are rough. All the methods share these terms, and the spin–orbit shift.", "charges_and_bond_orders": "Intrinsic charges and spin populations come from the DFT code's own form of intrinsic atomic orbitals, and bond orders are Wiberg–Mayer indices in similar orbitals.", "spin_orbit_coupling": "Its shift is that of self-consistent two-component PBE0, in a triple-zeta basis with spin–orbit core potentials on heavy atoms. A light degenerate radical has its first-order lowering instead, and a free F, Cl or Br atom has its hydride's shift plus that lowering (an atom's from the DFT code's built-in PBE atom)."}, "check_against_measurements": "This reaction counts as unchecked, as the check had too few cases like it. On 30 measured exchange enthalpies (nearly all the mean, per ligand, of replacing all of a centre's halides, methyls or hydrides with HF or water), ωB97M-V is off by a mean of 5 kJ/mol (11%), and passes the marks that were set beforehand.", "check_of_the_search": "Of 139 random reactions that were searched again, with 2.5 times the effort and other random starts, 0 of 263 species and 2 of 32 saddles came out over 4 kJ/mol lower. The largest fall in a barrier was 41 kJ/mol (13%). The reaction enthalpies moved by a mean of 0.1 kJ/mol (0.04%). That leaves out 1 whose repeat hadn't ended.", "products_less_reactants": {"enthalpy_at_298_K_kJ_per_mol": {"ωB97M-V": -48.2, "PBE0-D3(BJ)": -47.5, "r²SCAN-D4": -54.0, "ωB97M(2)": -44.1}, "agreement": "The 4 values agree on its sign. They span 10 kJ/mol, or 21% of ωB97M-V's.", "its_parts_kJ_per_mol": {"ωB97M-V electronic energy": -49.9, "spin–orbit shift": 0.0, "PBE0-D3(BJ) zero-point energy": 3.6, "heating to 298 K": -1.9}, "PBE0-D3(BJ)_entropy_at_298_K_J_per_mol_K": 64, "ωB97M-V_Gibbs_energy_at_1_bar_kJ_per_mol": {"298 K": -67, "500 K": -79, "700 K": -90}, "D3(BJ)_dispersion's_part_of_PBE0's_value_kJ_per_mol": 31.0}, "barrier": {"path": "One step, in the reactant's spin, in which one molecule of the co-reactant binds to the centre, and passes a hydrogen to the leaving ligand's donor atom. No other mechanism was searched, and one may be faster. Any complex of the two reactants isn't calculated here. Where a Lewis acid meets a base such as NH3 or H2O, the barrier from their complex can be higher by 100 kJ/mol or more.", "search": "It's the lowest found in 48 tries with the learned potential OrbMol-v2, refined in PBE0-D3(BJ). Only the potential's own saddle, which lies close by, was followed downhill to both sides.", "check_against_measurements": "This kind of step is unchecked, as the check had no such case. A check on 9 measured activation energies (of β-hydride elimination from alkyls of B, Al and Ga, and of the decay of SiH4, Si2H6 and GeH4) missed its marks, as only 5 gave a saddle in PBE0. With ωB97M-V added for such saddles, 9 of the same cases give one, and ωB97M-V is off by a mean of 10 kJ/mol (6.3%), and most on Si2H6, whose saddle lies under its products. Its changes between like molecules are 83% off, and too few are clear for a verdict.", "notes": ["The saddle lies below the separate reactants, which first bind to each other."], "from_the_separate_reactants_to_the_saddle_without_tunnelling": {"enthalpy_at_298_K_kJ_per_mol": {"ωB97M-V": -3.0, "PBE0-D3(BJ)": -1.7, "r²SCAN-D4": -12.4, "ωB97M(2)": -4.2}, "agreement": "The 4 values leave its sign open, as at least one is within 4 kJ/mol of zero. They span 11 kJ/mol.", "its_parts_kJ_per_mol": {"ωB97M-V electronic energy": 0.7, "spin–orbit shift": 0.1, "PBE0-D3(BJ) zero-point energy": 2.2, "heating to 298 K": -5.9}, "PBE0-D3(BJ)_entropy_at_298_K_J_per_mol_K": -165, "ωB97M-V_Gibbs_energy_at_1_bar_kJ_per_mol": {"298 K": 46, "500 K": 80, "700 K": 113}, "D3(BJ)_dispersion's_part_of_PBE0's_value_kJ_per_mol": -13.5}, "saddle_in_PBE0-D3(BJ)": {"imaginary_wavenumber_cm⁻¹": 674, "breaking": [{"bond": "O–H", "length_Å": 1.12, "order": 0.5}, {"bond": "Nb–N", "length_Å": 2.258, "order": 0.44}], "forming": [{"bond": "N–H", "length_Å": 1.415, "order": 0.33}, {"bond": "Nb–O", "length_Å": 2.328, "order": 0.27}], "moving_hydrogen's_intrinsic_charge_e": 0.33, "centre's_intrinsic_charge_e": 1.54, "atoms_Å": "Nb 0.000 0.000 0.000; C 2.745 2.767 -0.964; C 2.706 1.245 -0.910; N 1.881 0.712 0.161; C 2.514 0.953 1.443; H 1.735 3.173 -1.048; H 3.323 3.097 -1.829; H 3.206 3.203 -0.076; H 3.731 0.865 -0.798; H 2.324 0.871 -1.857; H 3.516 0.501 1.454; H 1.933 0.516 2.250; H 2.639 2.020 1.659; C -0.197 -0.248 3.991; C -1.140 0.110 2.852; N -0.495 0.842 1.777; C -0.405 2.249 2.081; H 0.277 0.639 4.416; H 0.590 -0.917 3.639; H -0.739 -0.752 4.794; H -1.976 0.704 3.250; H -1.586 -0.806 2.462; H 0.062 2.416 3.060; H -1.399 2.720 2.112; H 0.178 2.770 1.327; C 0.624 -2.632 -2.819; C 1.280 -1.339 -2.360; N 0.321 -0.302 -2.008; C -0.137 0.384 -3.187; H 0.013 -3.049 -2.017; H 1.377 -3.373 -3.100; H -0.019 -2.469 -3.686; H 1.952 -0.971 -3.150; H 1.922 -1.545 -1.500; H -1.090 0.886 -3.022; H -0.297 -0.310 -4.021; H 0.591 1.132 -3.544; C 1.830 -3.737 0.531; C 1.377 -2.454 1.213; N 0.164 -1.867 0.670; C -0.982 -2.735 0.822; H 2.761 -4.084 0.984; H 2.008 -3.579 -0.533; H 1.096 -4.536 0.637; H 1.223 -2.664 2.283; H 2.175 -1.713 1.148; H -0.918 -3.625 0.186; H -1.898 -2.209 0.559; H -1.072 -3.081 1.862; C -4.418 1.145 -0.268; C -3.249 0.407 0.370; N -2.189 0.026 -0.555; C -2.703 -0.865 -1.577; H -4.972 0.522 -0.971; H -5.119 1.472 0.503; H -4.066 2.032 -0.801; H -3.636 -0.485 0.890; H -2.812 1.049 1.133; H -3.388 -0.369 -2.276; H -3.264 -1.699 -1.129; H -1.885 -1.293 -2.153; O -0.812 2.032 -0.793; H -1.622 1.269 -0.924; H -0.463 2.299 -1.643"}}, "rates": {"method": "Transition-state theory for this one path, with no tunnelling or recrossing, for a free precursor molecule in 100 Pa of the co-reactant. It's capped where the step or its reverse would outrun the collisions of hard spheres 5 Å across. Where the two bind by over about 90 kJ/mol, most of the precursor can be held as their complex, and reacts more slowly than this. It's the forward rate alone, in the high-pressure limit, so a small molecule at a reactor's pressure can be far slower, and a surface far faster. The rates aren't checked against measurements, and an error of 10 kJ/mol changes one 8-fold at 300 °C. The methods share their entropies, whose error can be tenfold too, and isn't in the spread.", "200 °C": {"log10_of_the_rate_per_s": {"ωB97M-V": 1.7, "PBE0-D3(BJ)": 1.6, "r²SCAN-D4": 2.7, "ωB97M(2)": 1.8}, "spread_across_methods_in_powers_of_ten": 1.2, "in_ωB97M-V": {"set_by": "the saddle", "ΔH_kJ_per_mol": -3, "log10_of_the_prefactor_of_exp(−ΔH/RT)_per_s": 1.3}}, "300 °C": {"log10_of_the_rate_per_s": {"ωB97M-V": 1.7, "PBE0-D3(BJ)": 1.6, "r²SCAN-D4": 2.6, "ωB97M(2)": 1.8}, "spread_across_methods_in_powers_of_ten": 1.0, "in_ωB97M-V": {"set_by": "the saddle", "ΔH_kJ_per_mol": -3, "log10_of_the_prefactor_of_exp(−ΔH/RT)_per_s": 1.5}}, "400 °C": {"log10_of_the_rate_per_s": {"ωB97M-V": 1.8, "PBE0-D3(BJ)": 1.7, "r²SCAN-D4": 2.5, "ωB97M(2)": 1.9}, "spread_across_methods_in_powers_of_ten": 0.8, "in_ωB97M-V": {"set_by": "the saddle", "ΔH_kJ_per_mol": -2, "log10_of_the_prefactor_of_exp(−ΔH/RT)_per_s": 1.6}}}, "species": [{"species": "Nb(NEtMe)5", "name": "pentakis(ethylmethylamido)niobium", "formula": "C15H40N5Nb", "spin": "singlet", "starts_relaxed": {"by the learned potential": 60, "by DFT, until clearly higher": 3}, "in_PBE0-D3(BJ)": {"bonds_to_the_centre": [{"ligand": "NEtMe", "count": 2, "distances_Å": {"Nb–N": 2.043}, "bond_order": 0.92, "relaxed_force_constant_N_per_m": 247, "ligand's_intrinsic_charge_e": -0.31}, {"ligand": "NEtMe", "count": 2, "distances_Å": {"Nb–N": 2.032}, "bond_order": 0.89, "relaxed_force_constant_N_per_m": 253, "ligand's_intrinsic_charge_e": -0.31}, {"ligand": "NEtMe", "count": 1, "distances_Å": {"Nb–N": 1.98}, "bond_order": 1.0, "relaxed_force_constant_N_per_m": 322, "ligand's_intrinsic_charge_e": -0.25}], "angles_degrees": {"N–Nb–N": [85, 86, 103, 105, 107, 146, 152]}, "centre's_charge_e": {"intrinsic": 1.48, "Bader": 2.51}, "dipole_moment_D": 0.68, "highest_filled_level_eV": -5.42, "orbital_gap_eV": 4.76, "zero_point_energy_kJ_per_mol": 1452.6, "entropy_at_298_K_J_per_mol_K": 783, "strongest_harmonic_infrared_bands_[cm⁻¹,km/mol]": [[1020, 449], [2964, 273], [2976, 437], [2997, 277], [3113, 172]], "atoms_Å": "Nb 0.000 0.000 0.000; C 1.824 3.219 -1.197; C 2.340 1.790 -1.102; N 1.763 1.031 -0.009; C 2.495 1.283 1.214; H 0.750 3.222 -1.397; H 2.320 3.760 -2.007; H 1.998 3.775 -0.273; H 3.433 1.811 -0.989; H 2.129 1.282 -2.041; H 3.523 0.903 1.126; H 2.022 0.789 2.061; H 2.570 2.352 1.455; C -0.274 -0.103 3.885; C -1.173 0.338 2.740; N -0.451 1.034 1.690; C -0.316 2.438 1.963; H 0.254 0.745 4.327; H 0.471 -0.814 3.524; H -0.855 -0.584 4.675; H -1.976 0.979 3.135; H -1.674 -0.539 2.318; H 0.184 2.629 2.923; H -1.294 2.941 2.010; H 0.268 2.924 1.182; C 0.777 -2.336 -3.028; C 1.303 -1.006 -2.512; N 0.252 -0.140 -2.011; C -0.357 0.633 -3.059; H 0.298 -2.890 -2.219; H 1.587 -2.949 -3.432; H 0.042 -2.190 -3.822; H 1.860 -0.499 -3.315; H 2.031 -1.187 -1.715; H -1.175 1.234 -2.664; H -0.763 0.000 -3.859; H 0.363 1.319 -3.532; C 2.270 -3.433 0.390; C 1.691 -2.243 1.140; N 0.383 -1.821 0.677; C -0.653 -2.803 0.902; H 3.268 -3.662 0.768; H 2.349 -3.222 -0.677; H 1.659 -4.329 0.513; H 1.633 -2.491 2.212; H 2.378 -1.400 1.052; H -0.492 -3.717 0.320; H -1.626 -2.401 0.624; H -0.696 -3.088 1.963; C -3.040 2.303 -0.811; C -2.961 1.065 0.071; N -2.004 0.077 -0.386; C -2.604 -0.781 -1.386; H -3.287 2.049 -1.844; H -3.806 2.992 -0.447; H -2.083 2.830 -0.811; H -3.957 0.602 0.127; H -2.700 1.374 1.081; H -3.026 -0.224 -2.233; H -3.427 -1.360 -0.943; H -1.875 -1.483 -1.787"}}, {"species": "H2O", "name": "water", "formula": "H2O", "smiles": "O", "spin": "singlet"}, {"species": "Nb(NEtMe)4(OH)", "name": "tetrakis(ethylmethylamido)(hydroxo)niobium", "formula": "C12H33N4NbO", "spin": "singlet", "starts_relaxed": {"by the learned potential": 56, "by DFT, until clearly higher": 2}, "in_PBE0-D3(BJ)": {"bonds_to_the_centre": [{"ligand": "NEtMe", "count": 1, "distances_Å": {"Nb–N": 2.049}, "bond_order": 0.89, "relaxed_force_constant_N_per_m": 249, "ligand's_intrinsic_charge_e": -0.32}, {"ligand": "NEtMe", "count": 2, "distances_Å": {"Nb–N": 1.989}, "bond_order": 0.97, "relaxed_force_constant_N_per_m": 281, "ligand's_intrinsic_charge_e": -0.26}, {"ligand": "NEtMe", "count": 1, "distances_Å": {"Nb–N": 2.033}, "bond_order": 0.91, "relaxed_force_constant_N_per_m": 249, "ligand's_intrinsic_charge_e": -0.28}, {"ligand": "OH", "count": 1, "distances_Å": {"Nb–O": 1.968}, "bond_order": 0.82, "relaxed_force_constant_N_per_m": 271, "ligand's_intrinsic_charge_e": -0.44}], "angles_degrees": {"N–Nb–N": [90, 93, 96, 97, 113, 164], "N–Nb–O": [80, 87, 116, 131]}, "centre's_charge_e": {"intrinsic": 1.56, "Bader": 2.58}, "dipole_moment_D": 1.94, "highest_filled_level_eV": -5.56, "orbital_gap_eV": 4.72, "zero_point_energy_kJ_per_mol": 1195.2, "entropy_at_298_K_J_per_mol_K": 727, "strongest_harmonic_infrared_bands_[cm⁻¹,km/mol]": [[604, 156], [1018, 366], [2981, 321], [2988, 191], [3121, 193]], "atoms_Å": "Nb 0.000 0.000 0.000; C 0.128 3.850 -0.128; C -0.551 2.886 -1.095; N 0.129 1.617 -1.252; C 1.313 1.747 -2.069; H 0.180 3.415 0.873; H -0.432 4.785 -0.062; H 1.143 4.098 -0.444; H -0.642 3.371 -2.078; H -1.564 2.694 -0.738; H 1.075 2.216 -3.034; H 1.756 0.769 -2.267; H 2.097 2.365 -1.603; C -3.755 -0.783 -0.738; C -2.908 0.479 -0.677; N -1.903 0.447 0.368; C -2.413 0.808 1.668; H -4.248 -0.982 0.215; H -3.132 -1.646 -0.982; H -4.529 -0.692 -1.503; H -3.559 1.353 -0.533; H -2.411 0.627 -1.640; H -3.285 0.203 1.946; H -2.722 1.862 1.700; H -1.648 0.656 2.430; C 2.486 -2.364 -1.623; C 1.029 -2.566 -1.240; N 0.217 -1.370 -1.416; C -0.242 -1.214 -2.780; H 2.589 -2.040 -2.661; H 3.049 -3.293 -1.508; H 2.941 -1.607 -0.981; H 0.976 -2.874 -0.195; H 0.595 -3.377 -1.840; H -0.763 -0.266 -2.903; H -0.927 -2.026 -3.055; H 0.589 -1.229 -3.496; C 2.095 -2.312 2.642; C 0.989 -1.271 2.751; N 0.115 -1.251 1.598; C -0.893 -2.285 1.675; H 2.709 -2.320 3.546; H 2.739 -2.079 1.793; H 1.695 -3.320 2.505; H 0.394 -1.462 3.657; H 1.446 -0.288 2.855; H -0.448 -3.278 1.819; H -1.487 -2.326 0.761; H -1.582 -2.114 2.515; O 1.658 0.650 0.837; H 1.976 1.487 0.499"}}, {"species": "HNEtMe", "name": "ethylmethylamine", "formula": "C3H9N", "smiles": "CCNC", "spin": "singlet"}], "run_times": ["search over shapes, conformers and spins, with the learned potential OrbMol-v2, 4 runs (3 to 61 atoms): 13 to 1,689 s each on 4 vCPUs (AMD EPYC).", "PBE0-D3(BJ) relaxations and vibrations, in the DFT code, 2 runs (51 to 61 atoms): 982 to 2,356 s each on 32 vCPUs (AMD EPYC, Intel Xeon).", "single points in four functionals, with PBE0's charges and bond orders, in the DFT code, 3 runs (51 to 64 atoms): 394 to 808 s each on 32 vCPUs (AMD EPYC, Intel Xeon).", "PBE0-D3(BJ) relaxations and vibrations, in the DFT code, 2 runs (3 to 13 atoms): 7 to 25 s each on 4 vCPUs (AMD EPYC).", "single points in four functionals, with PBE0's charges and bond orders, in the DFT code, 2 runs (3 to 13 atoms): 13 to 39 s each on 4 vCPUs (AMD EPYC).", "PBE0 single points without and with spin–orbit coupling, in the DFT code, 2 runs (61 to 64 atoms): 63 to 167 s each on 32 vCPUs (AMD EPYC, Intel Xeon).", "PBE0 single points without and with spin–orbit coupling, in the DFT code, 2 runs (3 to 13 atoms): 3 to 6 s each on 4 vCPUs (AMD EPYC).", "PBE0 single points without and with spin–orbit coupling, in the DFT code (51 atoms): 53 s on 16 vCPUs (AMD EPYC).", "search for the saddle point, with the learned potential OrbMol-v2 (64 atoms): 4,937 s on 4 vCPUs (AMD EPYC).", "PBE0-D3(BJ) saddle search and vibrations, in the DFT code (64 atoms): 1,057 s on 32 vCPUs (AMD EPYC)."]}